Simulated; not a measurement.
{"formula": "Ce2Zr2O7", "space_group": "Fd-3m", "property": "effective masses", "method": {"name": "r²SCAN+U without spin–orbit coupling or phonons, as the bare bands' conductivity masses, averaged over each edge's carriers at 300 K", "program": "The DFT code and BoltzTraP2 26.3.1"}, "notes": ["The distance to the next band is the least at one k-point, among the states within 0.1 eV of the edge.", "The masses are averaged over magnetic domains.", "A density-of-states mass is that of one band with both spins which would hold as many carriers.", "The moments are held in their order, which a real crystal may have lost at 300 K. Another order, even of nearly the same energy, can halve or double a heavy mass.", "Values are capped at 50 mₑ. A heavier mass is only rough, and the interpolation's noise can make it far too light.", "These masses can depend strongly on the U, and with the same U two codes differed by a quarter in one of our tests. Real carriers in such a crystal may hop as small polarons, which are left out.", "The remaining notes are on the crystal's structure and ground state.", "In our tests on UO₂, CeO₂ and CeF₃, the gap in r²SCAN+U was about 1 to 3 eV too narrow (against the measured gaps in Chen and Kaltsoyannis, J. Phys. Chem. C 126, 11426, 2022; Lukens et al., Chemical Science, 2023; and Itoh et al., Journal of Luminescence, 2009).", "r²SCAN+U can choose the wrong magnetic order, or give one to a crystal that really has none."], "caution": "Some of these results are doubtful; see the notes after them.", "structure": {"origin_choice": 2, "cell": {"a": 10.756}, "sites": [["Ce", "16c", 0, 0, 0], ["Zr", "16d", 0.5, 0.5, 0.5], ["O", "8a", 0.125, 0.125, 0.125], ["O", "48f", 0.4171, 0.125, 0.125]], "relaxed_in": "r²SCAN+U (U = 1 eV on Ce)", "starting_structure": "a calculated one from the Materials Project"}, "values": {"electron_mass_mₑ": 8.3, "electron_density_of_states_mass_mₑ": 6.3, "effective_density_of_conduction_states_at_300_K_per_cm3": 3.9e+20, "conduction_bottom_at": "Γ", "distance_to_the_next_conduction_band_of_its_spin_eV": 0.0, "distance_to_the_conduction_bottom_of_the_other_spin_eV": 0.03, "hole_mass_mₑ": "over 50", "hole_density_of_states_mass_mₑ": 17, "effective_density_of_valence_states_at_300_K_per_cm3": 1.7e+21, "valence_top_at": "Γ", "distance_to_the_next_valence_band_of_its_spin_eV": 0.0, "distance_to_the_valence_top_of_the_other_spin_eV": 2.61}, "ground_state": {"method": "r²SCAN+U", "program": "dft", "energy_above_hull_meV_per_atom": 0, "magnetic_order": "ferromagnetic", "kind_of_order_is_decided_in_this_method": false}, "notes_on_the_results": {"notes": ["Holes, whose edge lies at Γ: 84 mₑ in all directions. Their density-of-states mass, that of one band with both spins which would hold as many carriers as all their valleys do, is 16.8 mₑ. At the edge's own wavevector, the next band of its spin lies 0.04 eV lower. Among the states within 0.1 eV of the edge, that vertical distance falls to zero. The other spin's edge lies about 2.61 eV lower.", "The gap of these bands, 1.79 eV, is well under HSE06's, 3.32, so their edges may be other states than the real ones, or have other shapes.", "The conduction band may be cerium's 4f, which r²SCAN misplaces.", "The remaining notes are on the crystal's structure and ground state.", "The magnetic order is undecided, since the lowest states are too close to rank with confidence.", "An order of the f orbitals shifts atoms by up to 0.01 Å, which is averaged out in the structure that is given."], "on_the_method": {"known_error": "We have no test on magnets or on bands as narrow as its electrons' and holes', whose masses depend strongly on the functional and the U, and whose real carriers often hop as small polarons."}}, "run_times": {"this_property": ["r²SCAN+U single point with band energies, 5 runs (22 atoms, 128 k-points, spin-polarised): from 44 s (bands at 34 k-points) to 1.9 min (bands at 320 k-points) on 16 vCPUs (AMD EPYC), summing to 7.3 min.", "BoltzTraP2, band interpolation and Boltzmann transport (22 atoms, 19 bands, 307 irreducible k-points): 7 s on 4 vCPUs (AMD EPYC).", "Together these used 1.9 vCPU-hours."]}}